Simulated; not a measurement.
{"formula": "NaCu4Sb2", "space_group": "R-3m", "property": "Mössbauer parameters", "of": {"nucleus": "121Sb"}, "method": {"name": "r²SCAN", "program": "dft", "known_error": "In our tests its isomer shifts missed 16 measured ones by 0.5 mm/s on average, and its quadrupole couplings missed 83 measured ones of various elements, three of them Sb's, by 10% in the median."}, "notes": ["The parameters are for atoms at rest. Velocities are for the γ ray of 37.13 keV. The coupling is eQVzz, for the ground level's tabulated quadrupole moment Q of −543 mb (Stone, IAEA, INDC(NDS)-0833, 2021).", "The isomer shift is against InSb, from the density at the nucleus by a straight line that is fitted to the measured shifts of 16 sites. In our tests that line put InSb itself at +0.47 mm/s, and not at zero. How well it ranks similar crystals hasn't been tested.", "Spin–orbit coupling is left out, which can move the gradients at and beside Sb. In our tests it moved some heavy elements' by next to nothing, and Bi's in Bi₂Se₃ by over half."], "values": {"sites": {"Sb": {"isomer_shift_mm_per_s": 0.55, "quadrupole_coupling_mm_per_s": 1.91, "Vzz_1e21_V_per_m2": -4.36, "asymmetry": 0, "Vzz_axis": "along c (towards a neighbouring Cu)"}}}, "structure": {"cell": {"a": 4.239, "c": 25.432}, "sites": [["Na", "3a", 0, 0, 0], ["Cu", "6c", 0, 0, 0.1431], ["Cu", "6c", 0, 0, 0.4505], ["Sb", "6c", 0, 0, 0.2481]], "relaxed_in": "r²SCAN", "starting_structure": "a calculated one from the Materials Project"}, "ground_state": {"method": "r²SCAN", "program": "dft", "energy_above_hull_meV_per_atom": 10, "magnetic_order": "none"}, "notes_on_the_results": {"notes": ["By Löwdin's projections, Sb's valence shell holds 1.73 s and 4.15 p electrons, of which the p orbital along the axis of Vzz holds 1.44 electrons, and the two across it 1.35 each on average. These counts move charge from anions to cations, so they compare only between sites with like neighbours, and to about 0.03 electron. In our tests an imbalance of under 0.2 electron followed the gradient poorly. In a few test crystals an s electron was worth about −19 mm/s of shift, and a p electron +1."]}, "run_times": {"this_property": ["r²SCAN single point with electric field gradients (7 atoms, 3,200 k-points): 14 s on 16 vCPUs (AMD EPYC).", "r²SCAN single point with electric field gradients (7 atoms, 1,350 k-points): 22 s on 4 vCPUs (AMD EPYC).", "r²SCAN single point (7 atoms, 722 k-points): 16 s on 4 vCPUs (AMD EPYC).", "Together these used 6.3 vCPU-minutes."]}}